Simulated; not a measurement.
{"formula": "TiPt3Cu2", "space_group": "Cmmm", "property": "Bader charges", "method": {"name": "r²SCAN, with Bader's analysis of the density", "program": "our DFT code", "known_error": "In our tests on over 100 crystals, our DFT code's and VASP's mean charges of an element differed by 0.01 e in the median, and by about 0.3 e at most, in perchlorates, where our DFT code's match a calculation with all the electrons."}, "notes": ["Sites are numbered by element in the order of the structure's list, and are given only where an element's atoms differ by 0.05 e or more.", "A Bader charge is not an oxidation state: in a salt it's usually smaller, and in an alloy it also counts how the atoms share the space.", "Our own script averages the atoms' charges, and gives any maximum of the density on a bond between two like atoms of a non-metal or metalloid to those atoms.", "Electrons between the atoms, as in an electride, count as an atom's unless the density has a maximum there.", "The values leave out spin–orbit coupling."], "values": {"mean_charges_e": {"Ti": 1.66, "Pt": -0.73, "Cu": 0.27}, "charges_of_unlike_sites_e": {"Pt1": -0.86, "Pt2": -0.67}, "mean_basin_volumes_Å3": {"Ti": 8.7, "Pt": 17.9, "Cu": 10.6}}, "structure": {"cell": {"a": 3.933, "b": 11.79, "c": 3.615}, "sites": [["Ti", "2a", 0, 0, 0], ["Pt", "2c", 0.5, 0, 0.5], ["Pt", "4j", 0, 0.1666, 0.5], ["Cu", "4i", 0, 0.3339, 0]], "relaxed_in": "r²SCAN", "starting_structure": "a calculated one from the Alexandria database"}, "ground_state": {"method": "r²SCAN", "program": "our DFT code", "energy_above_hull_meV_per_atom": 16, "magnetic_order": "none"}, "run_times": {"this_property": ["Our DFT code, r²SCAN single point with Bader charges (6 atoms, 972 k-points): 28 s on 4 vCPUs (AMD EPYC)."]}}